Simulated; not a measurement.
{"fragment": "SiH2I2", "formula": "SiH2I2", "covered_by": "PF3*, 3 in the cell, or 2.6 a nm²", "face": "NiSi(111)", "about": "Part of a network of reactions for the thermal atomic layer deposition of NiSi on itself. The slab was cut from the crystal at rev-vdW-DF2's lattice (a = 5.156, b = 3.364, c = 5.600 Å), and is 8.2 Å thick, with its lowest 57% of atoms held and Ni and Si outermost. In rev-vdW-DF2 it had the lowest surface energy, by only 1 to 3%, of 39 endings of 9 low-index faces that aren't polar, each in its smallest cell, at chemical potentials midway between those of the film's equilibria with its two neighbouring solids. In rev-vdW-DF2's tests of this slab with Cl, CO and an adatom, a finer k-mesh than the energies' moved an energy of adsorption by up to 0.01 eV (0.8%), a wider cell (where the site was the same) by 0.009 eV (0.7%), and more held layers by 0.03 eV (2.3%), where the percentages are of those energies' mean size.", "method": "Plane-wave PAW DFT in our DFT code. rev-vdW-DF2 made the structures and vibrations, from starts that learned potentials proposed, and r²SCAN+rVV10, optB88-vdW and RPBE are single points on those structures. optB88-vdW is close kin to rev-vdW-DF2, so their agreement shows little. RPBE has no dispersion, so it binds large fragments too weakly, to the slab and to each other. A star marks what is adsorbed. Energies are electronic, with no zero-point energy unless they say so. PET-MAD ran with D3 dispersion. The slab is Ni42Si48, with its lowest 51 atoms held, in a cell of 1.16 nm² by 27.5 Å, with a dipole correction. Its k-mesh is 2×2 shifted for structures and 3×3 shifted for energies, which are extrapolated from a Gaussian smearing of 0.2 eV. Each energy had a search for lower electronic states. rev-vdW-DF2's also tested for a magnet, and the other methods have spin only where it found one. In a bond or a structure the slab's atoms are marked (s) and the layer's (l), and z is from the slab's highest atom under the layer alone. Atoms count as bonded within 1.22 times the sum of their covalent radii plus 0.1 Å, and hollows of different stacking aren't told apart. Wavenumbers are with the slab held still, so by the reduced mass the stretch of a bond to one of its atoms is too low, by up to about half where that atom is much the lighter. The layer is held still too, so the stretch of a heavy atom's bond to one of its light atoms can be several times too low. The layer's copies are spectators, and whatever the equation names is added to them. Every structure has that same count, which stay whole on the slab but are arranged anew, and its energy is taken against the layer alone, as its own search arranged it, which needn't be the lowest way. What is added can squeeze the spectators into the rest of a small cell, which can cost more than on a wide face at this coverage. Only a metal atom that is added, bare or in a complex, may bond to spectators, and not if one of its ligands is their like. Any other bond to one counts as another species, and so as another step. Whether such a layer would form, or last at a process's temperature, isn't tested here.", "the_layer_alone_in_rev-vdW-DF2": {"copies_by_their_bonds": {"P to 1 Ni": 3}}, "known_errors": ["Against 9 binding energies of H, O and small molecules on Ru, Rh and Ir, derived from measurements, the mean absolute error was 0.33 eV (29% of the mean size) in rev-vdW-DF2, 0.49 (43%) in r²SCAN+rVV10, 0.33 (29%) in optB88-vdW and 0.29 (25%) in RPBE. In rev-vdW-DF2, all of them were too strong. RPBE's error is mostly that of NH₃ and two alkanes, which it binds too weakly or not at all. In rev-vdW-DF2, 7 differences between them of over 0.2 eV (0.61 on average) were 25% off, and 100% had the right sign. So rev-vdW-DF2 missed our pass mark (0.2 eV and 25%, with differences under 50% off and 85% right in sign). Trends between faces are barely tested. No measured case had a halogen, a precursor or a large ligand, or was on Mo or a compound.", "That check is of clean faces. Among spectators only two values were checked, water's binding among O on Ru and CO's barrier to burning among O on Rh (with 0.44 of a layer, against the measured 0.5), and the mean absolute error was 0.18 eV (20% of the mean size) in rev-vdW-DF2, 0.33 (37%) in r²SCAN+rVV10, 0.18 (21%) in optB88-vdW and 0.27 (30%) in RPBE. These are too few for a pass.", "A lower arrangement may exist. A fragment that is no step's reactant has seldom had such a start.", "Of 161 random states and tops on covered faces, a search twice as long from another seed found one lower by over 0.1 eV for 29 (18%), by 1.12 eV at most, and only a higher one for 25. It found one for 1 of the 2 that had none.", "In 14 random cases with no spin in the narrower cells, VASP's r²SCAN+rVV10 gave the saddles' heights over their two ends within 0.008 eV of this program's on average (1.0% of their mean size), and 0.04 eV at worst."], "search": "The learned potential PET-MAD relaxed 56 starts, and then 48 changes to the lowest. The starts brought the free molecule down onto the layer or into a hole in it, or took its poses from the clean face, so a lower form may lie behind a barrier. One more had DFT's state on the clean face, held while the spectators settled. Some were set aside, as it broke up (25 starts). Another learned potential relaxed the lowest again. DFT relaxed 6 of the proposed structures.", "reaction": "SiH2I2(g) → SiH2I2*", "its_energy_eV": {"covered": {"rev-vdW-DF2": -0.46, "r²SCAN+rVV10": -0.51, "optB88-vdW": -0.58, "RPBE": 0.37, "range": "0.95 eV, 198% of their mean size (0.12 eV without RPBE)", "signs": "differ, but only by RPBE's"}, "clean": {"rev-vdW-DF2": -0.68, "r²SCAN+rVV10": -0.73, "optB88-vdW": -0.75, "RPBE": 0.23}}, "rise_from_the_clean_face_eV": {"rev-vdW-DF2": 0.22, "r²SCAN+rVV10": 0.22, "optB88-vdW": 0.17, "RPBE": 0.14, "range": "0.08 eV, 43% of their mean size (0.05 eV without RPBE)", "signs": "agree"}, "in_rev-vdW-DF2": {"bonded": "I to 1 Si", "bonded_on_the_clean_face": "I to 1 Si", "bonds_to_the_slab_Å": {"I1–Si(s)": [3.14]}, "own_bonds_Å": {"I1–Si2": 2.5, "Si2–H3": 1.48, "Si2–H4": 1.48, "Si2–I5": 2.44}, "bader_charge_e": 0.12, "bader_charges_e": {"I1": -0.41, "Si2": 2.23, "H3": -0.61, "H4": -0.6, "I5": -0.5}, "work_function_eV": {"the_layer_alone": 5.04, "with_it": 4.59}, "wavenumbers_cm-1": "11 14 29 36 43 77 82 297 365 478 627 748 891 2182 2214", "to_the_nearest_spectators_Å": ["Si2–F(l) 3.20", "I1–F(l) 3.45", "I1–P(l) 4.24"], "structure_Å": "I1 0.00 0.00 2.64; Si2 -0.64 -1.02 4.83; H3 0.59 -1.63 5.41; H4 -1.72 -2.01 4.58; I5 -1.46 0.74 6.32; Si(s) 0.75 -1.35 -0.09; F(l) 0.17 -3.52 3.00; F(l) -3.37 0.72 2.93; P(l) 3.12 2.81 2.05"}, "doubts": ["Some of these results are doubtful; see the notes after them."], "notes_on_the_results": {"doubts": ["On PET-MAD 25 of 56 starts of SiH2I2* broke up, so it may split where it reaches the slab, as most of those starts put it in a ready hole in the layer. Its state is only the lowest that stayed whole.", "In rev-vdW-DF2 1 of 3 starts of SiH2I2* on the clean face didn't stay as they were. The lowest of those became SiH2I* + I*, 1.44 eV below the given state, which may be short-lived."]}, "run_times": ["a search for a fragment's layers with the learned potential PET-MAD (126 atoms): 3,081 s on 16 vCPUs (AMD EPYC).", "anneals by molecular dynamics, and relaxations with a learned potential, and not DFT (102 atoms): 28 s on one shared H100.", "relaxations with a learned potential, and not DFT, 2 runs (102 to 107 atoms): 1 to 2 s each on one shared H100.", "rev-vdW-DF2 relaxation of a slab in our DFT code, 10 runs (102 to 107 atoms): 87 to 917 s each on 16 vCPUs (AMD EPYC, Intel Xeon).", "rev-vdW-DF2 single point on a slab in our DFT code, with a search for lower electronic states, 5 runs (102 to 107 atoms): 22 to 635 s each on 16 vCPUs (AMD EPYC, Intel Xeon).", "a search for a fragment's poses with the learned potential PET-MAD (95 atoms): 556 s on 16 vCPUs (AMD EPYC).", "a search for a fragment's poses among spectators with the learned potential PET-MAD (107 atoms): 588 s on 16 vCPUs (AMD EPYC).", "a search for spectators' places around a held fragment with the learned potential PET-MAD (107 atoms): 155 s on 16 vCPUs (Intel Xeon).", "r²SCAN+rVV10 single point on a slab in our DFT code, with a search for lower electronic states, 2 runs (102 to 107 atoms): 311 to 429 s each on 16 vCPUs (Intel Xeon).", "optB88-vdW single point on a slab in our DFT code, with a search for lower electronic states, 2 runs (102 to 107 atoms): 78 to 190 s each on 16 vCPUs (AMD EPYC, Intel Xeon).", "RPBE single point on a slab in our DFT code, with a search for lower electronic states, 2 runs (102 to 107 atoms): 80 to 129 s each on 16 vCPUs (Intel Xeon).", "rev-vdW-DF2 force constants of an adsorbate by finite differences in our DFT code (107 atoms): 1,253 s on 16 vCPUs (Intel Xeon)."]}